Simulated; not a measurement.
{"series": "Ru(tmm)(CO)3* → Ru(CO)3* + tmm* (tmm is trimethylenemethane, C4H6) on RuAl(100)", "what_changes": "the layer that covers the face", "about": "These values are gathered from the members' own records, and the series may have further members that aren't given here. A pair of members is compared in the methods that have both. The methods disagree on it if two put it in opposite orders, each by more than any stated margin, and it's otherwise too close to tell if one is within that margin. Signs are counted likewise. A percentage is null where the mean size is within the margin. Agreement between methods doesn't show that they're right.", "quantities": [{"quantity": "the top above the free molecule, in eV", "methods_and_checks": ["Plane-wave PAW DFT. rev-vdW-DF2 made the structures and vibrations, from starts that learned potentials proposed, and r²SCAN+rVV10, optB88-vdW and RPBE are single points on those structures. optB88-vdW is close kin to rev-vdW-DF2, so their agreement shows little. RPBE has no dispersion, so it binds large fragments too weakly, to the slab and to each other. A star marks what is adsorbed. Energies are electronic, with no zero-point energy unless they say so. PET-MAD ran with D3 dispersion. A covered cell keeps its whole layer, and no barrier to getting through that is counted. Against 15 barriers of small molecules on Ru, Rh, Ir and NiAl, derived from measurements (three are those of functionals that match molecular beams, one of them RPBE), the mean absolute error was 0.41 eV (46% of the mean size) in rev-vdW-DF2, 0.50 (55%) in r²SCAN+rVV10, 0.35 (39%) in optB88-vdW and 0.16 (18%) in RPBE. On average rev-vdW-DF2 put the 7 from the gas 0.56 eV (77%) too low, the 5 splittings on the surface 0.29 eV (31%) too low and the 3 recombinations 0.28 eV (22%) too high. In rev-vdW-DF2, 29 differences between them of over 0.2 eV (0.87 on average) were 58% off, and 86% had the right sign. So rev-vdW-DF2 missed our pass mark (0.2 eV and 25%, with differences under 50% off and 85% right in sign). RPBE met it. Trends between faces are barely tested. No measured case had a halogen, a precursor or a large ligand, or was on Mo or a silicide. That check is of clean faces. Among spectators only two values were checked, water's binding among O on Ru and CO's barrier to burning among O on Rh (with 0.44 of a layer, against the measured 0.5), and the mean absolute error was 0.18 eV (20% of the mean size) in rev-vdW-DF2, 0.33 (37%) in r²SCAN+rVV10, 0.18 (21%) in optB88-vdW and 0.27 (30%) in RPBE. These are too few for a pass."], "members": [{"member": "none", "note": "The reactants are still whole on both sides of this saddle, so it only changes how they're bound.", "rev-vdW-DF2": -1.27, "r²SCAN+rVV10": -1.19, "optB88-vdW": -1.43, "RPBE": 0.05}, {"member": "CH3CH(CH2)CH3*, 5 in the cell, or 3.1 a nm² (CH3CH(CH2)CH3 is isobutyl, C4H9)", "note": "On the lowest proposed path DFT couldn't converge this step's saddle, so the barrier is only an estimate, which may be too high or too low.", "r²SCAN+rVV10": 2.07, "optB88-vdW": 1.52, "RPBE": 4.61}, {"member": "C2H5*, 8 in the cell, or 5.0 a nm²", "note": "The reactants are still whole on both sides of this saddle, so it only changes how they're bound.", "rev-vdW-DF2": 1.35, "r²SCAN+rVV10": 1.26, "optB88-vdW": 1.13, "RPBE": 4.2}, {"member": "H*, 26 in the cell, or 16.1 a nm²", "note": "The reactants are still whole on both sides of this saddle, so it only changes how they're bound. ", "rev-vdW-DF2": -2.15, "r²SCAN+rVV10": -2.16, "optB88-vdW": -2.3, "RPBE": -0.22}, {"member": "Ru*, 36 in the cell, or 22.3 a nm²", "note": "On the lowest proposed path DFT found no saddle, and its start relaxed straight to the products. Its own record lists doubts.", "rev-vdW-DF2": -5.37, "r²SCAN+rVV10": -5.46, "optB88-vdW": -5.21, "RPBE": -2.88}]}]}